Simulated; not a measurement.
{"formula": "SrMnSn2Br8", "space_group": "P2/m", "property": "band gap", "method": {"name": "HSE06, without phonons or spin–orbit coupling, but for the values that name the coupling", "program": "dft", "known_error": "We have no test on such magnets, and in our tests on 44 magnetic insulators of 3d metals HSE06 missed the measured gap by 0.7 eV on average."}, "notes": ["Whether the gap is direct is judged in the zone of the magnetic cell, which is twice as large as the crystal's primitive cell and folds its bands.", "Excitations within a partly filled d shell can absorb light far below this gap.", "That is with the moments along c, and is only an estimate, since a magnet's band edges may be other states in the two methods.", "The remaining notes are on the crystal's structure and ground state.", "r²SCAN+U+rVV10 can choose the wrong magnetic order, or give one to a crystal that really has none."], "values": {"band_gap_eV": 3.21, "gap_type": "direct", "least_direct_gap_eV": 3.21, "band_gap_with_spin_orbit_eV": 3.11, "sizes_of_the_largest_moments_within_atomic_spheres_μB": {"Mn": 4.57}}, "structure": {"cell": {"a": 6.574, "b": 8.635, "c": 6.948, "beta": 90.51}, "sites": [["Sr", "1a", 0, 0, 0], ["Mn", "1b", 0, 0.5, 0], ["Sn", "2l", 0.5, 0.2633, 0.5], ["Br", "2m", 0.2541, 0, 0.6411], ["Br", "2n", 0.2273, 0.5, 0.6721], ["Br", "4o", 0.242, 0.2762, 0.1455]], "relaxed_in": "r²SCAN+U+rVV10 (U = 1.7 eV on Mn)", "starting_structure": "a calculated one from the Alexandria database"}, "ground_state": {"method": "r²SCAN+U+rVV10", "program": "dft", "energy_above_hull_meV_per_atom": 65, "band_gap_eV": 2.75, "band_gap_with_spin_orbit_eV": 2.65, "magnetic_order": "antiferromagnetic"}, "notes_on_the_results": {"notes": ["The gap with spin–orbit coupling is HSE06's, less the 0.10 eV that the coupling takes from the gap in r²SCAN+U+rVV10 on this structure."]}, "run_times": {"this_property": ["HSE06 single point with band energies (24 atoms, 12 k-points, bands at 6 k-points, spin-polarised): 77 s on 32 vCPUs (Intel Xeon).", "PBEsol+U single point (24 atoms, 5 k-points, spin-polarised): 15 s on 4 vCPUs (Intel Xeon).", "HSE06 single point (24 atoms, 12 k-points, spin-polarised): 56 s on 32 vCPUs (Intel Xeon).", "Together these used 72 vCPU-minutes."]}}